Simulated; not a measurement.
{"formula": "MgIr4Sn6", "space_group": "I-42m", "property": "optical response and colour of a metal", "method": {"name": "r²SCAN", "program": "dft", "known_error": "In our tests on 21 metals, its reflectance near 633 nm missed the measured one by 4 percentage points in the median, but by 19 to 28 in copper, TiN and AuAl₂, and in an earlier test by 38 in VN."}, "notes": ["The spectrum is that of independent particles, without local fields or spin–orbit coupling. The free electrons' damping isn't calculated, but taken as 0.1 eV. The transitions between bands are smeared by 0.1 eV, and their lifetimes, which would smooth peaks and dips, are left out.", "A reflectance is a flat surface's at normal incidence, and the colour is that of its mirror reflection in daylight. They and ε are means over polarisations. The film is free-standing and has that mean ε, and the sunlight is AM1.5G. The sphere is far smaller than the wavelength, and a value for a range is a mean over photon energy.", "The lowest plasmon is taken as the first energy at which ε₁ rises through zero with an ε₂ under 2, or under 5 if that zero is sharp. The strongest peak of energy loss can lie far higher. Over 8 eV ε₁ often grazes zero, so the plasmon can be many eV wide, and another zero could have counted. Its energy hasn't been tested against measurement."], "values": {"unscreened_plasma_energy_of_free_electrons_eV": 3.02, "least_unscreened_plasma_energy_over_polarisations_eV": 1.86, "polarisation_of_plasmon_and_onset": "across c", "lowest_plasmon_eV": 16.84, "interband_onset_eV": null, "reflectance_percent": {"450 nm": 46, "550 nm": 42, "633 nm": 40, "650 nm": 40}, "permittivity_at_633_nm": {"ε1": 14, "ε2": 11}, "interband_ε2": {"0.5 eV": 20, "0.75 eV": 10, "1 eV": 16, "1.25 eV": 13, "1.5 eV": 10, "2 eV": 11, "3 eV": 19, "5 eV": 12}, "colour_CIELAB": {"L*": 71, "a*": 0, "b*": -4, "C*": 4}, "sunlight_absorbed_by_an_opaque_piece_percent": 56, "daylight_through_a_10_nm_film_percent": 29, "width_of_hyperbolic_range_eV": 0.11, "absorption_of_a_small_sphere_in_water_um2_per_um3": {"400 to 700 nm": 8.1, "700 to 1350 nm": 5.7}, "mean_interband_ε2_from_800_to_2500_nm": 13}, "structure": {"cell": {"a": 6.912, "c": 9.723}, "sites": [["Mg", "2a", 0, 0, 0], ["Ir", "8i", 0.1888, 0.1888, 0.4233], ["Sn", "4c", 0, 0.5, 0], ["Sn", "8i", 0.1597, 0.1597, 0.7055]], "relaxed_in": "r²SCAN", "starting_structure": "a calculated one from the Alexandria database"}, "ground_state": {"method": "r²SCAN", "program": "dft", "energy_above_hull_meV_per_atom": 23, "magnetic_order": "none"}, "notes_on_the_results": {"notes": ["The free electrons' plasma energy is 3.02 eV (3.5 across c and 1.9 along c). The plasmon is given for light polarised across c, where the crystal conducts best. That polarisation's ε₁ first rises through zero at 0.81 eV, but with an ε₂ of 15 that is too damped to count as a plasmon. The lowest zero that is sharp, or has little loss, is the plasmon at 16.84 eV.", "Up to 8 eV, the mean ε₂ of the transitions between bands has local peaks of 16 at 1.0 eV and 19 at 3.3 eV. For light polarised across c, the ε₂ of the transitions between bands is already over 1 at 0.3 eV, the lowest energy that is looked at, so no onset is given. A clear window, in which it stays under 1 just above the plasmon, is looked for only where the plasmon lies under 5 eV.", "At 633 nm, depending on the polarisation, it reflects 39% across c and 42% along c, a contrast of 2 points by the unrounded values.", "The absorption of a small sphere of it in water has no strong, clear peak between 0.5 and 5 eV, but rises to 43 μm² per μm³ by 5 eV. The sphere's plasmon needs ε₁ near −3.5 and a small ε₂.", "From 0.53 eV to 0.64 eV the crystal is hyperbolic: ε₁ is negative for one polarisation and positive for another, and in both larger in size than ε₂. The loss matters least at 0.60 eV, where ε is −24 + 21i across c and 20 + 6.0i along c. Its lower end is set by the negative ε₁, and just beyond it ε is −34 + 34i across c. Its upper end is set by the negative ε₁, and just beyond it ε is −16 + 16i across c."]}, "run_times": {"this_property": ["r²SCAN single point with independent-particle optics (11 atoms, 7×7×7 k-mesh, 169 bands, k·p interpolation between the k-points): 2.3 min on 4 vCPUs (AMD EPYC)."]}}